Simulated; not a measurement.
{"formula": "ZnIBr", "space_group": "Ima2", "property": "relaxed structure and formation energy", "method": {"name": "r²SCAN+rVV10", "program": "dft", "known_error": "On crystals of molecules or chains in our tests, it missed measured formation enthalpies by 0.07 eV per atom and volumes by 3% on average. Its competing phases and elements may have used any of our builds. Put on one zero, their energies agreed within 0.13 meV per atom in nine of ten, but about one magnetic run in fifty ended in another state."}, "notes": ["The values with spin–orbit coupling rest on a further run, with no atom moved. All the others leave it out.", "The hull is built from a list of measured and predicted phases of these elements, in the same method. Most of those were relaxed by a learned potential and then loosely by DFT, which in a few left the potential's cell as it was.", "The formation energy is relative to hcp Zn, solid I₂ and solid Br₂.", "The gap of a halide in r²SCAN+rVV10 is typically 25 to 35% too narrow, by our tests.", "With spin–orbit coupling a gap in r²SCAN+rVV10 is usually too narrow, so it needn't be nearer the real one than the gap without."], "structure": {"cell": {"a": 6.373, "b": 5.994, "c": 10.757}, "sites": [["Zn", "4a", 0, 0, 0], ["I", "4b", 0.25, 0.2476, 0.3695], ["Br", "4b", 0.25, 0.7175, 0.6219]], "relaxed_in": "r²SCAN+rVV10", "before_relaxation": {"source": "a calculated one from the Alexandria database", "space_group": "C2", "cell": {"a": 9.028, "b": 12.002, "c": 6.563, "beta": 133.34}, "sites": [["Zn", "2a", 0, 0, 0], ["Zn", "2b", 0, 0.4984, 0.5], ["I", "4c", 0.2383, 0.3814, 0.9688], ["Br", "4c", 0.2404, 0.1121, 0.4307]]}}, "values": {"formation_energy_eV_per_atom": -0.811, "energy_above_hull_meV_per_atom": 31, "cohesive_energy_eV_per_atom": 2.35, "band_gap_eV": 3.77, "gap_is_direct": false, "least_direct_gap_eV": 3.87, "density_g_per_cm3": 4.4, "volume_Å3_per_atom": 34.24, "magnetic_order": "none", "formation_energy_with_spin_orbit_eV_per_atom": -0.801, "band_gap_with_spin_orbit_eV": 3.53, "least_direct_gap_with_spin_orbit_eV": 3.63, "dimensions_of_bonding": 1, "is_polar": true, "nearest_neighbours_Å": {"Zn–Br": 2.44, "Zn–I": 2.61}, "neighbours": {"Zn": "2 Br at 2.44 Å and 2 I at 2.61 Å [ZnBr₂I₂ tetrahedron, angles 102 to 115°]", "I": "2 Zn at 2.61 Å (75° apart)", "Br": "2 Zn at 2.44 Å (81° apart)"}, "shortest_distances_of_other_pairs_Å": {"Zn–Zn": 3.19}, "lowest_mixture_of_other_formulas": [{"formula": "ZnBr2", "space_group": "I4_1/acd", "share_of_atoms": 0.5, "formation_energy_eV_per_atom": -1.011, "structure_is_from": "the Materials Project"}, {"formula": "ZnI2", "space_group": "I4_1/acd", "share_of_atoms": 0.5, "formation_energy_eV_per_atom": -0.673, "structure_is_from": "the Materials Project"}], "energy_above_that_mixture_meV_per_atom": 31}, "notes_on_the_results": {"notes": ["DFT reaches this structure both by itself and after a learned potential has taken the relaxation's first steps. No distortion of lower symmetry was looked for, except any that an order of spins or orbitals brings, so the crystal may be unstable against one.", "The crystal's relaxation began in space group C2 with 6 atoms in the primitive cell, and ended within 0.03 Å of the higher symmetry of space group Ima2.", "Through its 2 I and 2 Br, Zn shares edges with 2 Zn.", "The strongest bonds, judged by their lengths, form chains, and the shortest contact between those is I–Br at 3.86 Å.", "Another structure of this formula, one built by analogy in space group R3m, lies 67 meV per atom above the crystal.", "No moments survive from a start with parallel spins.", "The band gap is indirect, from Γ to the zone-boundary point k = (0, 0, 1). The least direct gap lies at Γ. Here k is in the reciprocal axes of the conventional cell."]}, "run_times": {"relaxation_and_ground_state": ["The learned potential PET-MAD, first guess at the structure, which DFT may not use (6 atoms): 12 s on 4 vCPUs (AMD EPYC).", "r²SCAN+rVV10 single point, 3 runs (6 atoms): from 12 s (36 k-points) to 25 s (36 k-points, spin-polarised) on 4 vCPUs (Intel Xeon), summing to 56 s.", "r²SCAN+rVV10 relaxation, 4 runs (6 atoms): from 11 s (36 k-points, 2 steps) to 34 s (48 k-points, 8 steps) on 4 vCPUs (Intel Xeon), summing to 79 s.", "r²SCAN+rVV10 relaxation (6 atoms, 200 k-points, 2 steps): 17 s on 16 vCPUs (Intel Xeon).", "r²SCAN+rVV10 single point with band energies, 3 runs (6 atoms, 48 k-points): from 12 s (bands at 9 k-points) to 43 s (bands at 109 k-points) on 4 vCPUs (Intel Xeon), summing to 73 s.", "r²SCAN+rVV10+SOC single point with band energies, 2 runs (6 atoms, 36 k-points): 11 s (bands at 11 k-points) and 12 s (with a search for the band edges over many further k-points) on 16 vCPUs (Intel Xeon).", "Together these used 25 vCPU-minutes."]}}